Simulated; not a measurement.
{"formula": "K4BiSc3O8", "space_group": "R-3m", "property": "refractive index and optical absorption", "method": {"name": "r²SCAN by independent particles, moved to HSE06's gap, without excitons, local fields, phonons or spin–orbit coupling", "program": "dft", "known_error": "In our tests on 54 crystals with direct gaps over 1.2 eV, it missed the refractive index measured below the gap by 3% on average, while Abbe numbers were about a quarter too high, and absorption near the edge was often only half the measured."}, "notes": ["If p, d or f levels of Bi form a band edge, spin–orbit coupling mixes them, which can brighten a weak or forbidden transition, though not one that parity forbids, and can shrink the spread between polarisations.", "The onsets share the error of HSE06's gap. In our tests on 56 compounds of Tl, Pb or Bi, HSE06 without spin–orbit coupling missed the measured gap by 0.5 eV on average, and was usually too wide.", "Coordinates of k are in the reciprocal axes of the conventional cell.", "The remaining notes are on the crystal's structure and ground state.", "With spin–orbit coupling a gap in r²SCAN is usually too narrow, so it needn't be nearer the real one than the gap without."], "caution": "Some of these results are doubtful; see the notes after them.", "values": {"refractive_index_at_long_wavelengths": 1.98, "electronic_permittivity": 3.93, "refractive_index_at_589_nm": 2.04, "refractive_index_at_589_nm_by_polarisation": {"across c": 2.08, "along c": 1.95}, "birefringence_at_long_wavelengths": 0.118, "birefringence_at_589_nm": 0.125, "abbe_number": 25, "onset_of_direct_absorption_at_1_per_μm_eV": 4.11, "onset_above_band_gap_eV": 0.62, "onset_of_direct_absorption_at_10_per_μm_eV": 4.11, "direct_absorption_at_589_nm_per_μm": 0, "efficiency_of_an_ideal_solar_cell_0.5_μm_thick_by_direct_absorption_percent": 0.0}, "structure": {"cell": {"a": 6.637, "c": 18.377}, "sites": [["K", "3a", 0, 0, 0], ["K", "9e", 0.5, 0, 0], ["Bi", "3b", 0, 0, 0.5], ["Sc", "9d", 0.5, 0, 0.5], ["O", "6c", 0, 0, 0.2265], ["O", "18h", 0.1542, 0.8458, 0.1056]], "relaxed_in": "r²SCAN", "starting_structure": "a calculated one from the Alexandria database"}, "ground_state": {"method": "r²SCAN", "program": "dft", "energy_above_hull_meV_per_atom": 62, "magnetic_order": "none"}, "notes_on_the_results": {"notes": ["Every transition is moved up by 0.73 eV, which makes the least direct gap 4.11 eV, as in HSE06. The band gap in HSE06 is 3.49 eV, and without phonons nothing is absorbed between the two. The calculated cell is nearly 4 copies of a smaller one, whose bands it folds together, so the least direct gap here may be an indirect gap of that smaller cell.", "The transition across r²SCAN's least direct gap, at the zone-boundary point k = (0.5, 0, 0.5) in this cell's folded zone, is weak: its Kane energy 2|p|²/m is 0.24 eV, as a mean over polarisations (0.00 across c and 0.73 along c). The first transition at that point whose mean Kane energy is 1 eV or more lies 1.68 eV higher. But absorption is strong just above that gap, so the transition across the least direct gap doesn't describe the edge.", "Some polarisation reaches 1 per μm at 4.11 eV, and at 4.21 eV all of them do, a spread of 0.10 eV. By axis, it is first reached at 4.21 eV across c and 4.11 eV along c.", "Up to 11 eV, the mean ε₂, smoothed by 0.1 eV, has peaks of 1.2 at 4.2 eV, 6.2 at 6.3 eV, 5.3 at 8.0 eV and 5.2 at 9.6 eV.", "Spin–orbit coupling, which is left out, narrows the band gap by 0.30 eV, and may move the onsets by as much. A solar cell's efficiency could be far from this one.", "The remaining notes are on the crystal's structure and ground state.", "Without spin–orbit coupling, a wide gap in r²SCAN of an oxide of Bi is typically within about 10% of the measured edge of absorption."]}, "run_times": {"this_property": ["HSE06 single point with band energies (16 atoms, 50 k-points, bands at 5 k-points): 31 s on 16 vCPUs (Intel Xeon).", "r²SCAN single point with independent-particle optics (16 atoms, 108 k-points, 131 bands, k·p interpolation between the k-points): 66 s on 4 vCPUs (Intel Xeon).", "r²SCAN single point with independent-particle optics (16 atoms, 108 k-points, 1 k-point for the optics, 41 empty bands): 20 s on 4 vCPUs (Intel Xeon).", "Together these used 14 vCPU-minutes."]}}